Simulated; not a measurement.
{"film": "amorphous Ga–Zn oxide (Ga:Zn = 1:5)", "defect": "an oxygen vacancy", "series": "Oxygen vacancies in amorphous Ga–Zn oxide (Ga:Zn = 1:5), from site to site", "method": "Plane-wave PAW DFT in our DFT code, at the one k-point (¼, ¼, ¼) and at the film's own fixed lattice. r²SCAN found the structures, with the middle of a smooth cutoff at 330 eV in the searches and then at 540 eV. HSE06, DD-PBE0 and HISS are single points at those structures, at 510 eV. DD-PBE0 has 1/ε∞ = 0.288 of exact exchange, by the film's calculated ε∞, and HISS is a double range-separated hybrid. An even number of electrons was relaxed without spin, and then tested for a lower magnetic state in r²SCAN, but in the hybrids only at saddles with a narrow gap. \"HSE06, relaxed\" is no single point, but has each structure converged again in HSE06. At each charge DFT relaxed starting structures about the site, and for a full shell that stayed there a learned potential proposed more. The lowest form at the site was taken, which needn't be the lowest in the cell. Where hops were searched, it then settled, step by step, into any lower minimum that it reaches with its electrons kept, either over less than 0.2 eV or, if that minimum is no hop away, by a way no higher than its lowest hop. Values are for the settled form unless they say otherwise. A vacancy lies at that O site of the perfect film which is left over when all O are matched to those by the least movement, so it can move while trapped electrons stay on some of the same metals. An ionised one often settles at another site, and its main level then includes that move. Annealing, which wasn't done, would let an ionised one find lower sites and the glass close up further about it, and so raise its levels. A formation energy has the Fermi level at the conduction edge, counts O from ½O₂ and H from ½H₂ at rest, and has Kumagai and Oba's correction for a charge's images. A level (q/q′) is the Fermi level at which those charges tie. Levels are counted from the same method's conduction edge in the perfect cell, with its atoms at rest, so a negative one is in the gap and a positive one in the band. That edge is at Γ, from a 2×2×2 mesh. Electrons that spread over more than a quarter of the atoms are the band's, and give no value. Atoms' shares and charges, lengths and harmonic wavenumbers are r²SCAN's. A free energy adds the ideal gas and three modes for each atom that comes or goes, and no other change in the film's vibrations or edges. To see whether the glass itself had relaxed, each full shell's form was undone, with any missing O put back in the best of up to 25 holes. A form one hop away wasn't, and may include such a gain. It's the end of one of the lowest few hops, and others may end lower. In, Ga and Zn count as bonded to O within 2.65, 2.35 and 2.5 Å, and to H within 2.45, 2.2 and 2.25. A bond to O is broken or made if it passes that by 0.15 Å on both sides. Coordinates are in Å from the O, the vacant site, the H or the middle of two H.", "film's_making": "The film is modelled by 7 cubic, periodic and stoichiometric cells of 150 atoms, with no surface and no hydrogen of their own. A learned potential cooled each from a melt, at 30 K/ps from 1,900 to 700 K, at no pressure. Most compositions were cooled more slowly, but those like this one then tend to crystallise. 1 more of this film's cells was dropped for beginning to crystallise. r²SCAN relaxed the cells to zero pressure, though a cube keeps a shear stress of about 1 GPa, and aged them: it put a vacancy (neutral, and +2) or a proton at each O, or a hydride beside each metal atom, relaxed, undid that and relaxed again, and kept any form that was over 0.04 eV lower with no O–O or metal–metal bond. A wider search can still find lower ones. A sputtered or ALD film isn't made so, and its structure may differ.", "known_errors": "At 34 sites r²SCAN's search was repeated with twice the effort and another seed. Of their 60 forms, 49 kept their energy within 0.05 eV. Seven came out lower, by up to 0.4 eV (about 30% of r²SCAN's gap), and four higher, by up to 0.75. Forms in five compositions were relaxed again in cells eight times as large, in r²SCAN at the lower cutoff and with no new search. Some bare vacancies then gave their electrons to the band, and fell by 0.4 to 1.5 eV (30% of r²SCAN's gap or more), so the small cell can hold forms that a film wouldn't. They were all three neutral ones whose filled level lay within 0.3 eV of the conduction edge, three of 13 from there to 0.7, and seven of nine at +1 within 0.6, but none of 13 deeper forms. With electrons kept at the defect, 39 levels moved by 0.05 eV (root mean square; 4% of that gap), and 81 formation energies by 0.06, but 20 others, in which more than five atoms move over 0.5 Å, by 0.18 (15%). At the same structures, 16 r²SCAN levels differed in VASP by 0.04 eV, and 40 formation energies by 0.07 (root mean squares; 3 and 5% of the gap). From each method's conduction edge, 29 levels lay on average 0.57 eV higher in r²SCAN than in the RPA with G₀W₀'s edge, and 0.40 higher in HSE06 (19 and 14% of G₀W₀'s gap). DD-PBE0's and HISS's differed from the RPA's by 2 and 5% of it (root mean squares), though their gaps are 17% wider. Where the ionised vacancy barely stays at its site, how far it settles depends on the search. ", "lab_check": "We found no measured thermodynamic level or formation energy of this defect in an amorphous film, so those and their trends with composition are unchecked. In crystalline ZnO, each method makes the vacancy deep, with no stable +1 charge, as is observed. Its filled level's depth there was 32% (1.0 eV) less than its absorption peak's energy in HSE06, which misses our bar of 0.8 eV, and 9 to 11% less in DD-PBE0 and HISS. With no bar set, 53 neutral vacancies' filled levels in amorphous InGaZnO₄ were compared with the mean optical depths of states in two sorts of transistor, which were put down to vacancies only by comparison with DFT. On average HSE06's were 17 and 31% too shallow, DD-PBE0's 36 and 13% too deep, and HISS's within 15%. HSE06's gap of amorphous InGaZnO₄ is 21% under measured ones, and DD-PBE0's and HISS's are 8 to 9% over.", "cell": {"atoms": "Ga12 Zn60 O78", "side_Å": 12.24, "film's_density_g/cm³": 5.27}, "site": "cell 6, site 100 (GaZn3), an O that was chosen at random, apart from its cell's others", "that_O_in_the_perfect_film": {"its_metals_(and_how_many_O_each_has)": "Ga at 1.82 Å (4 O), Zn at 1.94 Å (4 O), Zn at 2.07 Å (5 O), Zn at 2.11 Å (4 O)", "Bader_charge_e": -1.3, "electron's_potential_energy_over_the_mean_at_O_eV": -0.0, "atoms_within_3.5_Å_xyz": "O 0.00 0.00 0.00; Ga -1.73 -0.43 -0.40; Zn 0.03 1.48 1.25; Zn 1.24 -1.43 0.85; Zn 1.09 -0.50 -1.73; O 2.51 -0.58 -0.39; O -1.74 -1.65 -1.73; O -2.63 1.14 -0.76; O -0.04 -2.86 0.97; O 1.87 1.49 1.85; O -2.64 -1.04 1.08; O 0.19 -0.11 -3.34; O -0.54 3.26 0.58; O -1.33 1.57 2.81; Zn 3.33 0.73 0.80"}, "cell's_gap_eV": {"r²SCAN": 1.38, "HSE06": 2.57, "DD-PBE0": 3.63, "HISS": 3.46, "HSE06, relaxed": 2.59}, "calculated_static_permittivity_in_the_correction": 11.1, "charges": [{"charge": "+2", "starting_structures": "24, of which 4 went to another place or bonding", "has_settled_at_another_O_site": {"its_metals_(and_how_many_O_each_has)": "Ga at 1.85 Å (4 O), Zn at 1.90 Å (4 O), Zn at 1.93 Å (5 O)", "Bader_charge_e": -1.32, "electron's_potential_energy_over_the_mean_at_O_eV": 0.43}, "from_the_chosen_site_Å": 3.02, "film's_change": {"furthest_move": "O by 2.59 Å", "move_over_0.5_Å": "2 O, 3 Zn and 1 Ga", "bonds_broken": "1 Ga–O and 4 Zn–O", "bonds_made": "2 Ga–O and 4 Zn–O"}, "atoms_within_3.5_Å_xyz": "Zn 1.58 1.26 0.04; O 2.29 -0.55 0.17; O 0.10 2.51 -0.64; Zn -2.65 0.12 0.22; Ga 1.51 -2.01 0.98; Zn -0.77 -2.29 -1.44; O 0.59 -1.25 2.46; Zn 0.39 0.75 2.87; O 0.81 -2.87 -0.56; O -2.45 -1.46 -1.07; Ga -1.59 2.36 -1.32; O -2.47 -1.38 1.51; O -1.59 1.10 -2.60; O 2.02 1.62 2.03; O -2.67 1.97 0.15; O -1.53 1.25 2.82", "formation_energy_eV": {"r²SCAN": 3.41, "HSE06": 3.79, "DD-PBE0": 4.72, "HISS": 4.81, "HSE06, relaxed": 3.8}, "of_which_the_images'_correction_in_r²SCAN_eV": 0.52, "a_lower_form_one_hop_away": {"hop": "the vacancy moves", "barrier_in_r²SCAN_eV": 0.64, "formation_energy_eV": {"r²SCAN": 2.96, "HSE06": 3.33, "DD-PBE0": 4.27, "HISS": 4.38, "HSE06, relaxed": 3.36}}, "formation_energy_at_the_chosen_site,_before_it_settles_eV": {"r²SCAN": 3.67, "HSE06": 4.12, "DD-PBE0": 5.08, "HISS": 5.2, "HSE06, relaxed": 4.13}}, {"charge": "+1", "starting_structures": "5, of which 3 gave electrons to the conduction band", "trapped_electrons": {"of_the_highest_filled_level": "Ga with 3 O has 21% (and gains 0.50 e), Zn with 3 O has 16% (and gains 0.24 e)", "closest_of_those_metals": "Ga–Zn at 2.68 Å, against 3.08 in the perfect film"}, "film's_change": {"furthest_move": "O by 0.91 Å", "move_over_0.5_Å": "2 O", "bonds_made": "2 Zn–O"}, "trapped_electrons'_Kohn–Sham_level_eV": {"r²SCAN": -1.11, "HSE06": -1.93, "DD-PBE0": -2.93, "HISS": -2.63, "HSE06, relaxed": -1.82}, "formation_energy_eV": {"r²SCAN": 3.99, "HSE06": 4.16, "DD-PBE0": 4.7, "HISS": 4.95, "HSE06, relaxed": 4.16}, "of_which_the_images'_correction_in_r²SCAN_eV": 0.14}, {"charge": "0", "starting_structures": "35, of which 7 gave electrons to the conduction band", "trapped_electrons": {"of_the_highest_filled_level": "Ga with 3 O has 17% (and gains 0.66 e), Zn with 3 O has 16% (and gains 0.46 e), Zn with 4 O has 6% (and gains 0.13 e)", "closest_of_those_metals": "Ga–Zn at 2.40 Å, against 3.08 in the perfect film"}, "film's_change": {"furthest_move": "O by 0.83 Å", "move_over_0.5_Å": "2 O and 1 Zn", "bonds_broken": "1 Zn–O", "bonds_made": "2 Zn–O"}, "atoms_within_3.5_Å_xyz": "Ga -1.41 -0.27 -0.16; Zn -0.13 1.19 1.25; Zn 1.14 -1.28 0.93; O 2.17 -0.48 -0.49; Zn 0.87 -0.86 -1.94; O -1.16 -1.52 -1.58; O -2.53 1.06 -0.82; O -0.11 -2.67 1.21; O 1.75 1.53 1.80; O -2.68 -0.98 1.06; O -0.51 3.07 0.62; Zn 3.23 0.74 0.72; Zn -1.46 2.89 -1.18", "trapped_electrons'_Kohn–Sham_level_eV": {"r²SCAN": -0.79, "HSE06": -1.54, "DD-PBE0": -2.5, "HISS": -2.13, "HSE06, relaxed": -1.52}, "formation_energy_eV": {"r²SCAN": 3.42, "HSE06": 3.25, "DD-PBE0": 3.34, "HISS": 3.71, "HSE06, relaxed": 3.24}}], "level_(+2/0)_from_the_conduction_edge_eV": {"r²SCAN": 0.0, "HSE06": -0.27, "DD-PBE0": -0.69, "HISS": -0.55, "HSE06, relaxed": -0.28}, "that_level_with_the_lower_forms_one_hop_away_eV": {"r²SCAN": 0.23, "HSE06": -0.04, "DD-PBE0": -0.47, "HISS": -0.34, "HSE06, relaxed": -0.06}, "stable_charge_at_the_conduction_edge,_before_any_hop": {"r²SCAN": "+2", "HSE06": "0", "DD-PBE0": "0", "HISS": "0", "HSE06, relaxed": "0"}, "those_methods_agree_on_it": false, "levels_with_every_charge_at_the_chosen_site_eV": {"(+2/0)": {"r²SCAN": -0.13, "HSE06": -0.44, "DD-PBE0": -0.87, "HISS": -0.75, "HSE06, relaxed": -0.44}, "(+2/+1)": {"r²SCAN": 0.32, "HSE06": 0.04, "DD-PBE0": -0.38, "HISS": -0.24, "HSE06, relaxed": 0.03}, "(+1/0)": {"r²SCAN": -0.57, "HSE06": -0.92, "DD-PBE0": -1.36, "HISS": -1.25, "HSE06, relaxed": -0.92}}, "correlation_energy_U_there,_the_second_electron's_level_less_the_first's_eV": {"r²SCAN": -0.89, "HSE06": -0.96, "DD-PBE0": -0.98, "HISS": -1.0, "HSE06, relaxed": -0.95}, "notes": ["At charge +2, the film doesn't go back once the defect is undone, but in r²SCAN stays 0.53 eV over where it began."], "note_on_the_runs": "A run of rough relaxations has up to four, with the time of all and the steps of the longest.", "run_times": ["rough r²SCAN relaxations of a search, in our DFT code, 44 runs (149 to 150 atoms): 62 to 2,381 s each on 4 vCPUs (AMD EPYC, Intel Xeon).", "relaxations with a learned potential, and not DFT, 2 runs (149 atoms): 7 to 8 s each on one shared H100.", "r²SCAN relaxation and single point, in our DFT code, 6 runs (149 to 150 atoms): 129 to 641 s each on 8 vCPUs (AMD EPYC, Intel Xeon).", "single points in HSE06, DD-PBE0, HISS, with the search for lower states, in our DFT code, 4 runs (149 to 150 atoms): 38 to 126 s each on one H100.", "HSE06 relaxation and single point, in our DFT code, 3 runs (149 to 150 atoms): 18 to 30 s each on one H100.", "single points in HSE06, DD-PBE0, HISS, with the search for lower states, in our DFT code (149 atoms): 993 s on 16 vCPUs (Intel Xeon).", "HSE06 relaxation and single point, in our DFT code, 2 runs (149 atoms): 1,006 to 2,344 s each on 16 vCPUs (Intel Xeon).", "the molecule O₂ in each method, in our DFT code (2 atoms): 270 s on 8 vCPUs (AMD EPYC).", "r²SCAN force constants by finite differences, in our DFT code (150 atoms): 183 s on 8 vCPUs (AMD EPYC).", "single points in r²SCAN, HSE06, DD-PBE0, HISS, with the search for lower states, in our DFT code (150 atoms): 99 s on one H100.", "single points in HSE06, with the search for lower states, in our DFT code (150 atoms): 33 s on one H100."]}